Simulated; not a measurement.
{"formula": "LiTlFe2Cl8", "space_group": "C2/m", "property": "magnetic ground state among collinear orders", "method": {"name": "r²SCAN+U+rVV10 (U = 2.5 eV on Fe)", "program": "dft", "known_error": "On oxides and halides with a U in our tests, it told rightly whether a magnet has a net moment or is an antiferromagnet in 158 of 184, missed measured ordered moments by 0.3 μB on average, and gave an order to 10 of 11 that really have none. Its competing phases and elements may have used any of our builds. Put on one zero, their energies agreed within 0.13 meV per atom in nine of ten, but about one magnetic run in fifty ended in another state."}, "notes": ["The moments are spins alone, and a site's is that within a sphere whose radius is about 0.4 of its atom's shortest bond.", "A label such as Cl1 counts that element's sites, in the structure's order.", "The values with spin–orbit coupling rest on a further run, with no atom moved and the spins started along c. All the others leave it out.", "In our tests on five chlorides and bromides, the gap in r²SCAN with a U was up to 1.5 eV too narrow."], "caution": "Some of these results are doubtful; see the notes after them.", "structure": {"cell": {"a": 10.067, "b": 7.147, "c": 8.968, "beta": 98.89}, "sites": [["Li", "2a", 0, 0, 0], ["Tl", "2c", 0, 0, 0.5], ["Fe", "4i", 0.3955, 0, 0.2143], ["Cl", "4i", 0.2476, 0, 0.0073], ["Cl", "4i", 0.3142, 0, 0.4286], ["Cl", "8j", -0.0264, 0.2494, 0.7886]], "relaxed_in": "r²SCAN+U+rVV10 (U = 2.5 eV on Fe)", "starting_structure": "a calculated one from the Alexandria database"}, "values": {"magnetic_order": "antiferromagnetic", "kind_of_order_is_decided_in_this_method": true, "net_moment_μB_per_formula_unit": 0.0, "site_moments_μB": {"Fe": [3.89, -3.89], "Cl1": [0.15, -0.15], "Cl2": [0.15, -0.15], "Cl3": [0.13, -0.13]}, "with_spin_orbit": {"sizes_of_spin_moments_μB": {"Fe": 3.89, "Cl": 0.14}}, "without_it_on_the_same_k_points": {"sizes_of_spin_moments_μB": {"Fe": 3.89, "Cl": 0.14}}, "list_of_orders": [{"order": "the ground state's order (spins opposed in all of the Fe–Fe pairs at 4.66 Å, none at 5.23 Å and half at 5.71 Å)", "energy_meV_per_magnetic_atom": -3.5}, {"order": "spins opposed in all of the Fe–Fe pairs at 4.66 Å, all at 5.23 Å and half at 5.71 Å", "energy_meV_per_magnetic_atom": -2.7}, {"order": "spins opposed in none of the Fe–Fe pairs at 4.66 Å, none at 5.23 Å and half at 5.71 Å", "energy_meV_per_magnetic_atom": -2.7}, {"order": "spins opposed in all of the Fe–Fe pairs at 4.66 Å, all at 5.23 Å and all at 5.71 Å", "energy_meV_per_magnetic_atom": -1.9}, {"order": "parallel spins", "energy_meV_per_magnetic_atom": 0}]}, "ground_state": {"method": "r²SCAN+U+rVV10", "program": "dft", "energy_above_hull_meV_per_atom": 29}, "notes_on_the_results": {"notes": ["By their coarse meshes of k-points, the list's energies can be several meV off.", "Spins are opposed in all of the Fe–Fe pairs at 4.66 Å and in none at 5.23 Å. The spins form (1 1 −1) layers 1.8 to 3.2 Å apart, two up and two down.", "This is the lowest state found from 18 collinear starts. The list's distances and energies, per Fe, are from rougher runs with fewer k-points, on the structure relaxed from parallel spins. With the two compared states relaxed and with the full k-points, this state lies 3.5 meV per Fe below parallel spins. The list leaves out further states, from −1.9 up."]}}